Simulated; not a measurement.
{"formula": "CaCu6Sn2", "space_group": "P4/mmm", "property": "Mössbauer parameters", "of": {"nucleus": "119Sn"}, "method": {"name": "r²SCAN", "program": "dft", "known_error": "In our tests its isomer shifts missed 27 measured ones by 0.12 mm/s on average, and its splittings were typically a quarter off, and too large for tin(II)."}, "notes": ["The parameters are for atoms at rest. Velocities are for the γ ray of 23.87 keV. The splitting has the sign of eQVzz, for the excited level's tabulated quadrupole moment Q of −132 mb (Stone, IAEA, INDC(NDS)-0833, 2021).", "The isomer shift is against CaSnO₃ or SnO₂, from the density at the nucleus by a straight line that is fitted to the measured shifts of 27 sites. How well it ranks similar crystals hasn't been tested.", "Spin–orbit coupling is left out, which can move the gradients at and beside Sn. In our tests it moved some heavy elements' by next to nothing, and Bi's in Bi₂Se₃ by over half."], "values": {"sites": {"Sn": {"isomer_shift_mm_per_s": 1.78, "quadrupole_splitting_mm_per_s": -0.81, "Vzz_1e21_V_per_m2": 9.75, "asymmetry": 0, "Vzz_axis": "along c (along its bonds to Cu and Sn)"}}}, "structure": {"cell": {"a": 4.262, "c": 8.383}, "sites": [["Ca", "1a", 0, 0, 0], ["Cu", "1b", 0, 0, 0.5], ["Cu", "1d", 0.5, 0.5, 0.5], ["Cu", "4i", 0, 0.5, 0.3452], ["Sn", "2h", 0.5, 0.5, 0.1705]], "relaxed_in": "r²SCAN", "starting_structure": "a guess, made by putting other elements into a known structure and scaling its cell"}, "ground_state": {"method": "r²SCAN", "program": "dft", "energy_above_hull_meV_per_atom": 91, "magnetic_order": "none"}, "notes_on_the_results": {"notes": ["By Löwdin's projections, Sn's valence shell holds 1.46 s and 3.35 p electrons, of which the p orbital along the axis of Vzz holds 0.97 electrons, and the two across it 1.19 each on average. These counts move charge from anions to cations, so they compare only between sites with like neighbours, and to about 0.03 electron. In our tests such counts followed large changes of a gradient, but not always those of about 10%. In a few test crystals an s electron was worth about +3.6 mm/s of shift, and a p electron −0.4."]}, "run_times": {"this_property": ["r²SCAN single point with electric field gradients (9 atoms, 2,560 k-points): 19 s on 16 vCPUs (AMD EPYC).", "r²SCAN single point with electric field gradients (9 atoms, 1,210 k-points): 33 s on 4 vCPUs (AMD EPYC).", "r²SCAN single point (9 atoms, 576 k-points): 24 s on 4 vCPUs (AMD EPYC).", "Together these used 8.9 vCPU-minutes."]}}